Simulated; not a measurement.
{"layers_of": "C6H6", "formula": "C6H6", "series": "Only the coverage changes.", "abbreviations": {"C6H6": "benzene, C6H6"}, "face": "TiSi(210)", "about": "Part of a network of reactions for the thermal atomic layer deposition of TiSi on itself. The slab was cut from the crystal at rev-vdW-DF2's lattice (a = 6.520, b = 3.632, c = 4.994 Å), and is 8.2 Å thick, with its lowest 56% of atoms held and Si outermost. In rev-vdW-DF2 it had the lowest surface energy of 38 endings of 9 low-index faces that aren't polar, each in its smallest cell, at chemical potentials midway between those of the film's equilibria with its two neighbouring solids. In rev-vdW-DF2's tests of this slab with Cl, CO and an adatom, a finer k-mesh than the energies' moved an energy of adsorption by up to 0.005 eV (0.3%), a wider cell (where the site was the same) by 0.006 eV (0.4%), and more held layers by 0.03 eV (1.6%), where the percentages are of those energies' mean size.", "method": "Plane-wave PAW DFT in our DFT code. rev-vdW-DF2 made the structures and vibrations, from starts that learned potentials proposed, and r²SCAN+rVV10, optB88-vdW and RPBE are single points on those structures. optB88-vdW is close kin to rev-vdW-DF2, so their agreement shows little. RPBE has no dispersion, so it binds large fragments too weakly, to the slab and to each other. A star marks what is adsorbed. Energies are electronic, with no zero-point energy unless they say so. PET-MAD ran with D3 dispersion. The slab is Ti64Si64, with its lowest 72 atoms held, in a cell of 1.95 nm² by 27.5 Å, with a dipole correction. Its k-mesh is 2×2 shifted for structures and 2×2 shifted for energies, which are extrapolated from a Gaussian smearing of 0.2 eV. Each energy had a search for lower electronic states. rev-vdW-DF2's also tested for a magnet, and the other methods have spin only where it found one. Each layer is the lowest that was found with every copy whole and touching the slab, and with no atom of the slab over about 1.8 Å from its site. It has to repeat with the cell, so an order that doesn't fit is missed. Copies may not come within bonding distance, of about 1.25 single bonds, except by metal, Si or B atoms, or as bare P. Nothing here tests a layer against breaking up, or against a compound of the film. The cell holds only a few copies, and some counts can't pack evenly in it. So where the binding jumps, and by how much, depends on the cell as well as on the ligand. ", "known_errors": ["Against 9 binding energies of H, O and small molecules on Ru, Rh and Ir, derived from measurements, the mean absolute error was 0.33 eV (29% of the mean size) in rev-vdW-DF2, 0.49 (43%) in r²SCAN+rVV10, 0.33 (29%) in optB88-vdW and 0.29 (25%) in RPBE. In rev-vdW-DF2, all of them were too strong. RPBE's error is mostly that of NH₃ and two alkanes, which it binds too weakly or not at all. In rev-vdW-DF2, 7 differences between them of over 0.2 eV (0.61 on average) were 25% off, and 100% had the right sign. So rev-vdW-DF2 missed our pass mark (0.2 eV and 25%, with differences under 50% off and 85% right in sign). Trends between faces are barely tested. No measured case had a halogen, a precursor or a large ligand, or was on Mo or a compound.", "Against the 7 densest layers seen in vacuum on Ru and Rh, the mean absolute error was 0.10 of a layer (17% of the mean size) in rev-vdW-DF2, 0.14 (23%) in r²SCAN+rVV10, 0.10 (17%) in optB88-vdW and 0.08 (14%) in RPBE. Ours end where one more molecule binds by under 30 kT, partly at assumed temperatures, and Cl's and Br's were 56% and 31% too dense in rev-vdW-DF2, though slow sticking may limit the measured ones. Against 2 measured falls of binding with coverage on Ru, the mean absolute error was 0.18 eV (41% of the mean size) in rev-vdW-DF2, 0.15 (34%) in r²SCAN+rVV10, 0.18 (40%) in optB88-vdW and 0.07 (16%) in RPBE. So rev-vdW-DF2 met our pass mark (20% in the layers, and 0.2 eV and 50% in the falls). No measured case was of a large ligand, or on Mo or a compound.", "For 42 random fragments and faces, a search twice as long from another seed differed by 0.010 eV a copy on average over 216 counts (4% of their mean change with coverage), and 0.24 at worst, where no atom of the slab had moved by over 0.8 Å. Where one had, it was 0.037 eV a copy on average over 69 counts (11% of their mean change with coverage), and 0.23 at worst.", "In 54 random cases with no spin in the narrower cells, VASP's r²SCAN+rVV10 gave the changes in a copy's mean energy with coverage within 0.011 eV of this program's on average (2.4% of their mean size), and 0.05 eV at worst."], "search": "At each count the learned potential PET-MAD began 64 to 96 relaxations, of ordered and random arrangements and of changes to the lowest. Another learned potential also ranked the lowest, with short anneals. DFT relaxed up to 5 of each count, and a lower one may exist.", "reaction": "C6H6(g) → C6H6*", "how_to_read": "A further copy's energy is the mean for those added since the row before. Structures have z from the clean slab's highest atom, and leave out H. Distances between copies leave out H.", "clean_face_in_rev-vdW-DF2": {"sides_Å": [[13.97, 0.0], [-0.32, 13.96]], "repeats_of_its_smallest_cell": 4, "work_function_eV": 4.58, "highest_atoms_Å": "Si 11.43 12.66 -0.66; Si 8.18 2.19 -0.66; Si 1.04 9.17 -0.65; Si 4.61 5.68 -0.65; Si 7.20 9.98 -0.66; Si 3.63 13.47 -0.66; Si 10.77 6.49 -0.66; Si 0.38 3.00 -0.66; Ti 8.98 11.83 -0.83; Ti 5.73 1.36 -0.83; Ti 12.56 8.34 -0.83; Ti 2.16 4.85 -0.83; Ti 6.42 7.51 -0.83; Ti 2.85 11.00 -0.83; Ti 10.00 4.02 -0.83; Ti 13.57 0.53 -0.83; Ti 10.43 0.82 -0.41; Ti 6.85 4.31 -0.41; Ti 13.68 11.29 -0.41; Ti 3.28 7.80 -0.41; Ti 5.78 12.19 -0.41; Ti 2.53 1.72 -0.41; Ti 9.35 8.70 -0.41; Ti 12.92 5.21 -0.41; Si 7.63 13.87 0.00; Si 4.39 3.40 0.00; Si 11.21 10.38 0.00; Si 0.81 6.89 0.00; Si 4.93 9.70 0.00; Si 1.35 13.19 0.00; Si 8.50 6.21 0.00; Si 12.07 2.72 0.00"}, "layers": [{"copies": 1, "per_nm²": 0.5, "each_further_copy_eV": {"rev-vdW-DF2": -0.66, "r²SCAN+rVV10": -0.7, "optB88-vdW": -0.74, "RPBE": 0.2, "range": "0.94 eV, 163% of their mean size (0.08 eV without RPBE)", "signs": "differ, but only by RPBE's"}, "in_rev-vdW-DF2": {"copies_by_their_bonds": {"no bond to the slab": 1}, "mean_bader_charge_e": -0.03, "work_function_eV": 4.28, "largest_move_of_a_slab_atom_Å": 0.12, "structure_Å": "C -1.67 6.89 2.67; C -1.59 5.51 2.42; C -0.40 4.82 2.68; C 0.70 5.51 3.20; C 0.61 6.88 3.47; C -0.58 7.57 3.20"}}, {"copies": 2, "per_nm²": 1.0, "each_further_copy_eV": {"rev-vdW-DF2": -0.65, "r²SCAN+rVV10": -0.69, "optB88-vdW": -0.75, "RPBE": 0.24, "range": "0.99 eV, 170% of their mean size (0.10 eV without RPBE)", "signs": "differ, but only by RPBE's"}, "mean_of_all_copies_eV": {"rev-vdW-DF2": -0.65, "r²SCAN+rVV10": -0.7, "optB88-vdW": -0.74, "RPBE": 0.22}, "in_rev-vdW-DF2": {"copies_by_their_bonds": {"no bond to the slab": 2}, "to_the_nearest_other_copy_Å": "3.71", "mean_bader_charge_e": -0.04, "work_function_eV": 4.05, "largest_move_of_a_slab_atom_Å": 0.12, "structure_Å": "C 13.46 7.35 3.44; C 12.37 6.72 2.84; C 12.47 5.37 2.46; C 13.67 4.67 2.67; C 14.77 5.32 3.25; C 14.66 6.65 3.64; C 15.36 12.98 3.55; C 16.02 11.79 3.23; C 15.31 10.74 2.65; C 13.94 10.88 2.40; C 13.28 12.07 2.72; C 14.00 13.12 3.30"}}, {"copies": 3, "per_nm²": 1.5, "each_further_copy_eV": {"rev-vdW-DF2": -0.64, "r²SCAN+rVV10": -0.68, "optB88-vdW": -0.74, "RPBE": 0.25, "range": "0.99 eV, 171% of their mean size (0.10 eV without RPBE)", "signs": "differ, but only by RPBE's"}, "mean_of_all_copies_eV": {"rev-vdW-DF2": -0.65, "r²SCAN+rVV10": -0.69, "optB88-vdW": -0.74, "RPBE": 0.23}, "in_rev-vdW-DF2": {"copies_by_their_bonds": {"no bond to the slab": 3}, "to_the_nearest_other_copy_Å": "3.66 to 3.70", "mean_bader_charge_e": -0.05, "work_function_eV": 3.88, "largest_move_of_a_slab_atom_Å": 0.11, "structure_Å": "C 6.37 11.79 2.68; C 7.42 12.52 3.25; C 7.22 13.84 3.64; C 5.98 14.46 3.44; C 4.94 13.75 2.84; C 5.13 12.41 2.47; C 13.68 4.79 2.71; C 14.75 5.47 3.29; C 14.65 6.83 3.56; C 13.47 7.53 3.26; C 12.40 6.85 2.67; C 12.50 5.48 2.40; C 6.98 6.16 3.36; C 8.32 6.03 3.75; C 9.02 4.85 3.48; C 8.39 3.80 2.81; C 7.05 3.93 2.42; C 6.34 5.10 2.70"}}, {"copies": 4, "per_nm²": 2.1, "each_further_copy_eV": {"rev-vdW-DF2": -0.67, "r²SCAN+rVV10": -0.68, "optB88-vdW": -0.8, "RPBE": 0.28, "range": "1.08 eV, 178% of their mean size (0.13 eV without RPBE)", "signs": "differ, but only by RPBE's"}, "mean_of_all_copies_eV": {"rev-vdW-DF2": -0.65, "r²SCAN+rVV10": -0.69, "optB88-vdW": -0.76, "RPBE": 0.24}, "in_rev-vdW-DF2": {"copies_by_their_bonds": {"no bond to the slab": 4}, "to_the_nearest_other_copy_Å": "3.91 to 3.94", "mean_bader_charge_e": -0.06, "work_function_eV": 3.81, "largest_move_of_a_slab_atom_Å": 0.11, "structure_Å": "C 8.52 1.22 3.20; C 9.79 1.46 2.67; C 10.68 0.39 2.49; C 10.30 -0.91 2.84; C 9.04 -1.14 3.38; C 8.15 -0.08 3.56; C 1.47 8.23 3.17; C 2.76 8.39 2.66; C 3.59 7.28 2.50; C 3.13 6.00 2.85; C 1.85 5.84 3.38; C 1.02 6.96 3.53; C 1.55 -0.51 3.57; C 2.86 -0.19 3.21; C 3.16 1.07 2.69; C 2.13 2.00 2.50; C 0.81 1.67 2.84; C 0.52 0.42 3.39; C 8.51 6.43 3.57; C 9.80 6.83 3.20; C 10.01 8.11 2.68; C 8.92 8.98 2.50; C 7.63 8.56 2.86; C 7.43 7.30 3.41"}}, {"copies": 5, "per_nm²": 2.6, "each_further_copy_eV": {"rev-vdW-DF2": -0.48, "r²SCAN+rVV10": -0.55, "optB88-vdW": -0.65, "RPBE": 0.62, "range": "1.27 eV, 221% of their mean size (0.17 eV without RPBE)", "signs": "differ, but only by RPBE's"}, "mean_of_all_copies_eV": {"rev-vdW-DF2": -0.62, "r²SCAN+rVV10": -0.66, "optB88-vdW": -0.74, "RPBE": 0.32}, "in_rev-vdW-DF2": {"copies_by_their_bonds": {"no bond to the slab": 5}, "to_the_nearest_other_copy_Å": "3.30 to 3.67", "mean_bader_charge_e": -0.06, "work_function_eV": 3.71, "largest_move_of_a_slab_atom_Å": 0.11, "structure_Å": "C 13.22 0.75 3.12; C 12.37 -0.21 2.60; C 11.00 0.06 2.47; C 10.49 1.30 2.86; C 11.35 2.26 3.40; C 12.71 1.99 3.53; C 2.59 8.32 2.88; C 3.02 9.37 3.69; C 4.37 9.48 4.03; C 5.30 8.56 3.54; C 4.88 7.53 2.70; C 3.52 7.40 2.39; C 6.52 14.27 3.70; C 6.96 13.02 3.27; C 6.07 12.13 2.66; C 4.73 12.50 2.48; C 4.30 13.77 2.88; C 5.19 14.65 3.50; C 8.38 4.28 2.98; C 7.10 3.87 2.59; C 5.98 4.25 3.33; C 6.13 5.05 4.47; C 7.41 5.46 4.86; C 8.53 5.08 4.12; C 10.50 10.45 3.60; C 11.68 9.70 3.65; C 11.70 8.38 3.19; C 10.54 7.81 2.68; C 9.35 8.55 2.63; C 9.34 9.88 3.08"}}, {"copies": 6, "per_nm²": 3.1, "each_further_copy_eV": {"rev-vdW-DF2": -0.55, "r²SCAN+rVV10": -0.63, "optB88-vdW": -0.72, "RPBE": 0.46, "range": "1.18 eV, 200% of their mean size (0.17 eV without RPBE)", "signs": "differ, but only by RPBE's"}, "mean_of_all_copies_eV": {"rev-vdW-DF2": -0.61, "r²SCAN+rVV10": -0.65, "optB88-vdW": -0.73, "RPBE": 0.34}, "in_rev-vdW-DF2": {"copies_by_their_bonds": {"no bond to the slab": 6}, "to_the_nearest_other_copy_Å": "3.34 to 3.51", "mean_bader_charge_e": -0.06, "work_function_eV": 3.62, "largest_move_of_a_slab_atom_Å": 0.11, "structure_Å": "C 8.93 10.45 3.00; C 8.79 9.11 2.62; C 9.28 8.09 3.43; C 9.89 8.40 4.65; C 10.01 9.73 5.04; C 9.53 10.76 4.22; C 15.42 11.99 4.11; C 15.30 11.21 2.96; C 14.05 10.73 2.56; C 12.92 11.01 3.32; C 13.03 11.78 4.48; C 14.28 12.27 4.87; C 13.44 7.28 3.68; C 12.50 6.73 2.82; C 12.63 5.41 2.38; C 13.74 4.64 2.77; C 14.70 5.20 3.62; C 14.54 6.51 4.08; C 4.92 6.42 2.78; C 3.63 6.89 2.48; C 3.26 8.19 2.82; C 4.18 9.02 3.48; C 5.45 8.55 3.80; C 5.82 7.25 3.44; C 12.37 1.50 3.62; C 11.95 0.45 2.82; C 10.62 0.38 2.40; C 9.72 1.40 2.74; C 10.15 2.47 3.52; C 11.47 2.51 3.98; C 6.26 14.57 4.10; C 6.71 13.26 3.93; C 5.95 12.36 3.19; C 4.74 12.77 2.63; C 4.29 14.08 2.79; C 5.05 14.99 3.53"}}, {"copies": 8, "per_nm²": 4.1, "each_further_copy_eV": {"rev-vdW-DF2": -0.64, "r²SCAN+rVV10": -0.67, "optB88-vdW": -0.85, "RPBE": 0.28, "range": "1.13 eV, 185% of their mean size (0.21 eV without RPBE)", "signs": "differ, but only by RPBE's"}, "mean_of_all_copies_eV": {"rev-vdW-DF2": -0.62, "r²SCAN+rVV10": -0.66, "optB88-vdW": -0.76, "RPBE": 0.33}, "in_rev-vdW-DF2": {"copies_by_their_bonds": {"no bond to the slab": 8}, "to_the_nearest_other_copy_Å": "3.39 to 3.42", "mean_bader_charge_e": -0.06, "work_function_eV": 3.52, "largest_move_of_a_slab_atom_Å": 0.07, "structure_Å": "C 15.70 11.55 4.17; C 15.48 10.87 2.97; C 14.17 10.59 2.57; C 13.08 10.99 3.35; C 13.31 11.68 4.54; C 14.62 11.96 4.95; C 4.24 8.47 4.95; C 5.32 8.07 4.16; C 5.10 7.39 2.97; C 3.79 7.10 2.57; C 2.70 7.50 3.35; C 2.93 8.19 4.55; C 11.33 1.48 4.94; C 12.42 1.08 4.17; C 12.20 0.39 2.97; C 10.89 0.12 2.56; C 9.80 0.53 3.33; C 10.02 1.21 4.53; C 6.45 4.70 4.53; C 7.75 4.98 4.94; C 8.84 4.58 4.17; C 8.63 3.90 2.97; C 7.32 3.61 2.56; C 6.23 4.01 3.33; C 12.47 7.00 2.98; C 12.20 5.69 2.58; C 12.60 4.61 3.36; C 13.29 4.84 4.56; C 13.56 6.15 4.96; C 13.15 7.23 4.18; C 2.04 3.52 2.97; C 1.79 2.20 2.57; C 2.22 1.13 3.36; C 2.89 1.37 4.56; C 3.13 2.69 4.96; C 2.71 3.76 4.17; C 9.55 10.74 4.16; C 8.87 10.49 2.96; C 8.64 9.17 2.56; C 9.08 8.10 3.34; C 9.76 8.35 4.54; C 9.99 9.67 4.94; C 5.96 14.24 4.17; C 5.29 13.99 2.97; C 5.06 12.67 2.57; C 5.49 11.60 3.35; C 6.17 11.85 4.55; C 6.40 13.17 4.95"}}], "denser_layers": "With 9 copies PET-MAD's relaxations left no such layer: two copies came within bonding distance (20 starts); a copy rose out of contact with the slab (12 starts). DFT didn't try that count. So the last row is where the search ended, and a real layer may saturate before or after it.", "whether_the_methods_agree_on_further_copies": {"margin_eV": 0.05, "on_each_member's_sign": {"agree": 0, "disagree": 7}, "on_each_pair's_order": {"agree": 7, "disagree": 2, "too_close_to_tell": 12}}, "run_times": ["a search for a fragment's layers with the learned potential PET-MAD (272 atoms): 7,974 s on 16 vCPUs (Intel Xeon).", "anneals by molecular dynamics, and relaxations with a learned potential, and not DFT, 7 runs (140 to 224 atoms): 79 to 97 s each on one shared H100.", "relaxations with a learned potential, and not DFT, 7 runs (140 to 224 atoms): 1 to 2 s each on one shared H100.", "rev-vdW-DF2 relaxation of a slab in our DFT code, 30 runs (128 to 224 atoms): 98 to 1,788 s each on 16 vCPUs (AMD EPYC, Intel Xeon).", "rev-vdW-DF2 single point on a slab in our DFT code, with a search for lower electronic states, 9 runs (128 to 224 atoms): 168 to 555 s each on 16 vCPUs (AMD EPYC, Intel Xeon).", "r²SCAN+rVV10 single point on a slab in our DFT code, with a search for lower electronic states, 8 runs (128 to 224 atoms): 207 to 637 s each on 16 vCPUs (AMD EPYC, Intel Xeon).", "optB88-vdW single point on a slab in our DFT code, with a search for lower electronic states, 8 runs (128 to 224 atoms): 61 to 240 s each on 16 vCPUs (AMD EPYC, Intel Xeon).", "RPBE single point on a slab in our DFT code, with a search for lower electronic states, 8 runs (128 to 224 atoms): 49 to 221 s each on 16 vCPUs (AMD EPYC, Intel Xeon)."]}